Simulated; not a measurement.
{"formula": "Pb2U3Se8", "space_group": "C2/m", "property": "orbital make-up of the electronic states", "method": {"name": "r²SCAN+rVV10, with Löwdin's projections of the states", "program": "our DFT code", "known_error": "In our tests on 61 crystals, our DFT code and VASP agreed within 0.05 eV on a centre and 1 point on a share nine times in ten, but another choice of orbitals often changes a share by 10 to 60% of itself, and typically moves a centre by 0.1 eV, or by 0.3 for an early metal's d and 0.7 for a metal's p."}, "notes": ["Our DFT code projects the states on free atoms' orbitals, made orthogonal by Löwdin's method, and our own script averages over energy, so counts and shares are approximate.", "A shell's centre is the mean energy of the middle 80% of its filled states, over all its element's atoms, and its marks are the means around their 10% and 90% points. Its count includes its share of the bonds, so a formally empty shell has one too.", "Energies are from the Fermi level, and states are counted down to −12 eV, or −17 for Pb 6s, Pb 6p, U 6d and Se 4p. A shell may have gaps between its marks, so its centre is a mean and needn't be a level. Weight in a distant band can pull a mark far out, and the centre too.", "In reality the 5f states of U are much changed by spin–orbit coupling and by correlation, which are left out, so their figures are only a rough guide.", "Densities of states are of both spins, and are converged to about 5%, except beside narrow peaks and in dips. Those at the Fermi level are averaged over about 0.1 eV, so beside a steep edge they take in its tail.", "The rest of the states lies in shells that aren't named, such as most elements' outer s, or in no orbital, as between the atoms. Most metals' empty p shells aren't projected on, so their neighbours' counts and shares take in part of that weight.", "The d shell of U is wide enough to take in part of the neighbours' states, so its weight in the filled states and at the Fermi level can be too high.", "These states are calculated without spin–orbit coupling, which would split Pb 6p and Se 4p.", "The remaining notes are on the crystal's structure and ground state.", "A partly filled 5f shell has several states in r²SCAN, and a calculation can end in one that is up to 0.1 eV per atom above the lowest, with another gap and another ranking of the magnetic orders.", "The ground state's moments on uranium are the spins alone, without the orbital moments that spin–orbit coupling brings. The real moments on uranium, and their order, may be quite different, or they may vanish.", "r²SCAN puts the filled 5f levels of uranium too high and the empty ones too low, which can close a gap, and then makes its magnetic order unreliable.", "r²SCAN+rVV10 can give a metal moments that are too large, or that the real one lacks, and can choose the wrong order."], "caution": "The crystal's structure or ground state is in some doubt; see the notes after the results.", "structure": {"cell": {"a": 14.704, "b": 8.303, "c": 7.192, "beta": 108.67}, "sites": [["Pb", "4i", 0.2577, 0, 0.8345], ["U", "2a", 0, 0, 0], ["U", "4h", 0, 0.2586, 0.5], ["Se", "4i", 0.1098, 0, 0.4086], ["Se", "4i", 0.3858, 0, 0.5685], ["Se", "8j", 0.1141, 0.237, 0.8991]], "relaxed_in": "r²SCAN+rVV10", "starting_structure": "a calculated one from the Alexandria database"}, "values": {"filled_shells": {"Pb 6s": {"electrons_per_atom": 1.9, "centre_eV": -7.94, "lower_mark_eV": -9.8, "upper_mark_eV": -2.3}, "Pb 6p": {"electrons_per_atom": 1.5, "centre_eV": null, "lower_mark_eV": null, "upper_mark_eV": -2.3}, "U 6d": {"electrons_per_atom": 2.4, "centre_eV": null, "lower_mark_eV": null, "upper_mark_eV": -1.9}, "U 5f": {"electrons_per_atom": 2.9, "centre_eV": -0.95, "lower_mark_eV": -2.4, "upper_mark_eV": -0.2}, "Se 4p": {"electrons_per_atom": 4.4, "centre_eV": -2.72, "lower_mark_eV": -4.1, "upper_mark_eV": -1.5}}, "states_at_the_fermi_level_per_eV_per_atom": 0.39, "mean_states_per_eV_per_atom_in_ranges_from_the_fermi_level": {"−1.5 to 0 eV": 0.5, "−0.3 to 0 eV": 0.44, "0 to 0.3 eV": 0.28, "0 to 1.5 eV": 0.8}, "shares_at_the_fermi_level_percent": {"U 5f": 85, "U 6d": 7, "Se 4p": 5, "Pb 6p": 1, "the rest": 2}, "states_at_the_fermi_level_per_eV_per_atom_of_its_element": {"Pb 6s": 0.002, "Pb 6p": 0.023, "U 6d": 0.11, "U 5f": 1.43, "Se 4p": 0.033}}, "ground_state": {"method": "r²SCAN+rVV10", "program": "our DFT code", "energy_above_hull_meV_per_atom": 88, "magnetic_order": "ferromagnetic", "kind_of_order_is_decided_in_this_method": false}, "notes_on_the_results": {"notes": ["Part of Pb 6p lies far down, among the s bands, which pull its lower mark down to −11.6 eV, and can pull its centre too, which comes out at −4.24 eV, so neither is given as a value.", "Part of U 6d lies far down, among the s bands, which pull its lower mark down to −12.9 eV, and can pull its centre too, which comes out at −4.36 eV, so neither is given as a value.", "Within 1.5 eV of the Fermi level the density of states, per eV and atom and averaged over about 0.1 eV, is highest (2.70) at the upper end of that range. Unaveraged, it is under 0.002, as in a gap or a very light band, from about −1.07 to −0.82 eV.", "The remaining notes are on the crystal's structure and ground state.", "The magnetic order is undecided, since the lowest states are too close to rank with confidence."]}, "run_times": {"this_property": ["Our DFT code, r²SCAN+rVV10 single point with density of states (13 atoms, 5×5×5 k-mesh, 10×10×10 k-mesh for the density of states, spin-polarised): 5.7 min on 16 vCPUs (Intel Xeon)."]}}